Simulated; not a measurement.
{"formula": "CsNiHfS3", "space_group": "Cmcm", "property": "electric field gradients and quadrupole couplings", "method": {"name": "r²SCAN", "program": "our DFT code", "known_error": "In our tests on 74 crystals, none a known magnet or with a U, 83 quadrupole couplings lay typically 10% from the measured ones, but small ones can be far off, and in four salts with nearly degenerate d orbitals Fe's Mössbauer splittings were mostly 1.6 to 3 times too large."}, "notes": ["The gradients are for atoms at rest. Vzz is the tensor's principal value of largest size. A coupling is the size of eQVzz/h, for the isotope's tabulated quadrupole moment Q (Stone, IAEA, INDC(NDS)-0833, 2021). A site's number counts its element's sites in the structure's order.", "Spin–orbit coupling is left out, which can move the gradients at and beside Hf. In our tests it moved some heavy elements' by next to nothing, and Bi's in Bi₂Se₃ by over half.", "The gradient at Ni is less sure than the known error says. In our repeats of gradients over 0.3 × 10²¹ V/m² that passed our other checks, our DFT code's and VASP's sizes differed by over a quarter at 17 of 48 sites of Ni and 12 of 44 of Ir, against 4% of all others.", "The remaining notes are on the crystal's structure and ground state.", "Without a U, r²SCAN can turn an insulating sulfide or selenide with moments into a metal, as r²SCAN did GaV₄S₈ in our tests, though most such metals had no gap in HSE06 either.", "r²SCAN can give a metal moments that are too large, or that the real one lacks, and can choose the wrong order."], "caution": "Some of these results are doubtful; see the notes after them.", "structure": {"cell": {"a": 3.704, "b": 15.505, "c": 9.8}, "sites": [["Cs", "4c", 0, 0.2596, 0.25], ["Ni", "4c", 0, 0.5348, 0.25], ["Hf", "4a", 0, 0, 0], ["S", "4c", 0, 0.9494, 0.25], ["S", "8f", 0, 0.3901, 0.5522]], "relaxed_in": "r²SCAN", "starting_structure": "a calculated one from the Open Quantum Materials Database"}, "values": {"sites": {"Cs": {"Vzz_1e21_V_per_m2": 10.2, "asymmetry": 0.65, "isotope": "133Cs", "quadrupole_coupling_size_MHz": 0.843, "highest_NQR_line_MHz": 0.172}, "Ni": {"Vzz_1e21_V_per_m2": -12.5, "asymmetry": 0.15, "isotope": "61Ni", "quadrupole_coupling_size_MHz": 48.9, "highest_NQR_line_MHz": 24.6}, "Hf": {"Vzz_1e21_V_per_m2": 5.28, "asymmetry": 0.31, "isotope": "177Hf", "quadrupole_coupling_size_MHz": 430, "highest_NQR_line_MHz": 91.3}, "S1": {"Vzz_1e21_V_per_m2": 3.46, "asymmetry": 0.14, "isotope": "33S", "quadrupole_coupling_size_MHz": 5.8, "highest_NQR_line_MHz": 2.91}, "S2": {"Vzz_1e21_V_per_m2": 3.37, "asymmetry": 0.33, "isotope": "33S", "quadrupole_coupling_size_MHz": 5.66, "highest_NQR_line_MHz": 2.88}}}, "ground_state": {"method": "r²SCAN", "program": "our DFT code", "energy_above_hull_meV_per_atom": 12, "magnetic_order": "ferromagnetic", "kind_of_order_is_decided_in_this_method": false}, "notes_on_the_results": {"notes": ["By Löwdin's projections, S1's p orbital along the axis of Vzz holds 1.54 electrons, and the two across it 1.58 each on average; S2's p orbital along the axis of Vzz holds 1.55 electrons, and the two across it 1.59 each on average. These counts move charge from anions to cations, so they compare only between sites with like neighbours, and to about 0.03 electron. In our tests an imbalance of under 0.2 electron followed the gradient poorly.", "At Cs, Ni and Hf, a coarser mesh of k-points may change the gradient by up to a quarter, or by 0.04 × 10²¹ V/m² where it is small.", "The gradients are those of the magnetic state, whose order, uneven filling of the orbitals or slight distortion can give a site a gradient or an asymmetry that the structure's symmetry forbids. Where it makes a site's atoms differ, the largest is given. Vzz runs from +2.69 to +3.46 at S1, from +2.44 to +3.37 at S2, from +9.3 to +10.2 at Cs, from −12.5 to +11.1 at Ni and from +4.93 to +5.28 at Hf. An NQR line leaves out the hyperfine field of that order, which would split it.", "The remaining notes are on the crystal's structure and ground state.", "The crystal lies 12 meV per atom above another structure of this formula, one from Alexandria in space group P-1.", "The magnetic order is undecided, since an order that lay near or below parallel spins in rougher runs has no final run on this structure.", "A distortion to a lower symmetry shifts atoms by up to 0.09 Å, which is averaged out in the structure that is given."]}, "run_times": {"this_property": ["Our DFT code, r²SCAN single point with electric field gradients, 2 runs (48 atoms, spin-polarised): 6.2 min (60 k-points) and 11 min (96 k-points) on 16 vCPUs (Intel Xeon).", "Our DFT code, r²SCAN single point (48 atoms, 120 k-points, spin-polarised): 16 min on 16 vCPUs (Intel Xeon).", "Together these used 8.9 vCPU-hours."]}}